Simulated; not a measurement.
{"material": "amorphous In₂O₃ on monolayer WSe₂", "family": "amorphous insulators on monolayer channels", "design": {"channel": "WSe2", "host": "In", "guest": null, "share": 0.2, "nitrogen": 0}, "what": "one periodic stack of amorphous In₂O₃ and monolayer WSe₂, with two interfaces", "formula": "In56W12H8O88Se24", "method": "A stack is periodic, with one perfect trigonal prismatic sheet of 12 formula units between the two faces of a film of the insulator. The film was melted and quenched alone by the learned potential PET-MAD, with every mass set to 25 u, and four hydrogens on each face, which extra anions balance (two H₂O in an oxide). Restraints kept it within 21 Å, the anions apart, and each hydrogen on an anion near its face. That potential, with D3's dispersion, laid the sheet on the film and set the stack's height. Then r²SCAN+rVV10 relaxed its atoms for up to about eight steps at Γ, and r²SCAN at one other k-point lined up the sheet and the film's middle by the potentials at their atoms. The insulator's edges are medians over 6 cells of the glass alone, which PET-MAD quenched and r²SCAN relaxed. They are from PBE0 with 1/ε∞ of exact exchange, in one snapshot of PET-MAD's zero-point and 300 K vibrations. The sheet is cut from the 2H crystal, as r²SCAN+rVV10 relaxes that. Its edges are the free sheet's in HSE06, each moved as spin–orbit coupling moves r²SCAN's. The code is our DFT code, but for the crystal, the spin–orbit shifts and the glass's ε∞, which are VASP's.", "check_against_measurements": {"summary": "This method failed its check, against 20 barriers for holes by photoemission on MoS₂ and WS₂ of one or more layers. A change of insulator was 1.31 eV off (root mean square), where 0.5 was allowed and predicting no change gives 1.28. The values were 1.0 eV off, and the worst, one each of TiO₂ and ZnO, 2.5 eV. Three changes of channel on silica were 0.95 eV off, against 0.57. Six conduction edges by internal photoemission were from 0.4 eV too low to 1.4 eV too high. These figures are from before hydrogen was tethered to the anions in the melt. The channel's gap, which the barrier for electrons subtracts, is unchecked, as are the density, the permittivity and the bonds.", "properties": {}}, "caveats": ["The barriers rest on the dipoles of the film's faces, which the potential and the assumed amount of hydrogen set, and the standard errors leave that out. The potential feels no long-range field, and nothing keeps a film unpolarised. So a stack's barriers are for the film's middle, between faces whose own can differ by 2 eV. An insulator that is grown on a sheet may meet it quite differently, and its screening of the sheet's gap isn't included.", "A stack has a gap if r²SCAN gives it over 0.3 eV at its one k-point. The others are averaged in, and the mean is unsound if they are the majority.", "By our own rule, a cell is partly crystallised if its cations' strongest Bragg peak is over half a perfect crystal's. Glassy ones have 0.15 to 0.4 of it, and some lie between.", "The hybrid's gaps of these glasses can miss those of real films by about 2 eV either way. Silica's is 9.9 eV against a measured 8.9 (Afanas'ev and Stesmans, 2000).", "The quick quench leaves defects in some films, such as molecules of water, or silicon with under four anions."], "this_stack": {"electron_barrier_ev": -1.702, "hole_barrier_ev": 2.293, "r2scan_gap_at_one_k_point_ev": 0.882}, "mean_of_all_stacks": {"electron_barrier_ev": -1.745, "hole_barrier_ev": 2.335, "percent_with_a_gap": 100.0}, "partly_crystallised": false, "strongest_bragg_peak_of_the_cations": 0.346, "closest_pair_across_without_hydrogen": {"atoms": "Se–O", "angstrom": 2.73}, "hydrogens_on_no_anion": 0, "oxygens_with_two_or_more_hydrogens": 0, "quench_ps": 15.0, "structure_from_learned_potential": {"lattice_angstrom": [[11.424, 0.0, 0.0], [-5.712, 9.894, 0.0], [0.0, 0.0, 25.717]], "sites_fractional": [["W", 0.1593, 0.6628, 0.0662], ["Se", 0.8246, 0.3301, 0.0007], ["Se", 0.8267, 0.3293, 0.1289], ["W", 0.3251, 0.9953, 0.0674], ["Se", 0.9933, 0.6647, 0.0014], ["Se", 0.9926, 0.6633, 0.1309], ["W", 0.1583, 0.1635, 0.0656], ["Se", 0.8275, 0.8308, 0.0006], ["Se", 0.8255, 0.8307, 0.1308], ["W", 0.3256, 0.4974, 0.064], ["Se", 0.9932, 0.163, 0.0002], ["Se", 0.9928, 0.1646, 0.1301], ["W", 0.4943, 0.8316, 0.0654], ["Se", 0.1588, 0.4979, 0.0001], ["Se", 0.1601, 0.4959, 0.1298], ["W", 0.4934, 0.3299, 0.0656], ["Se", 0.1582, 0.996, 0.0025], ["Se", 0.1586, 0.9979, 0.1312], ["W", 0.6616, 0.6646, 0.0652], ["Se", 0.3269, 0.3292, 0.0003], ["Se", 0.3261, 0.3311, 0.1284], ["W", 0.8261, 0.9968, 0.0654], ["Se", 0.4946, 0.6648, 0.0002], ["Se", 0.4937, 0.6642, 0.1285], ["W", 0.6585, 0.161, 0.0656], ["Se", 0.3256, 0.83, 0.0021], ["Se", 0.327, 0.8288, 0.1309], ["W", 0.826, 0.4981, 0.0656], ["Se", 0.4903, 0.1602, 0.0024], ["Se", 0.4937, 0.1636, 0.1308], ["W", 0.9915, 0.83, 0.0665], ["Se", 0.6594, 0.4964, 0.0009], ["Se", 0.6592, 0.497, 0.1303], ["W", 0.9938, 0.3303, 0.0647], ["Se", 0.66, 0.9967, 0.0003], ["Se", 0.6599, 0.9968, 0.1306], ["In", 0.7247, 0.2329, 0.5585], ["O", 0.9674, 0.779, 0.2998], ["In", 0.2421, 0.6817, 0.6192], ["O", 0.1074, 0.2532, 0.4034], ["O", 0.9876, 0.5948, 0.7593], ["In", 0.7773, 0.7302, 0.6906], ["O", 0.728, 0.9368, 0.8738], ["O", 0.6628, 0.2846, 0.39], ["O", 0.594, 0.955, 0.3815], ["O", 0.3849, 0.4391, 0.8307], ["O", 0.7418, 0.1342, 0.7508], ["In", 0.2981, 0.5301, 0.5051], ["O", 0.154, 0.5393, 0.5557], ["In", 0.4335, 0.0109, 0.645], ["O", 0.1381, 0.3893, 0.3049], ["O", 0.9113, 0.8531, 0.8672], ["O", 0.209, 0.3498, 0.6246], ["In", 0.4399, 0.7802, 0.72], ["In", 0.1573, 0.309, 0.8294], ["In", 0.329, 0.7919, 0.2992], ["In", 0.6858, 0.6561, 0.5594], ["O", 0.3253, 0.7964, 0.7834], ["In", 0.1504, 0.7954, 0.7463], ["O", 0.8289, 0.1586, 0.6048], ["In", 0.7657, 0.3365, 0.3156], ["In", 0.9906, 0.6011, 0.5395], ["O", 0.2685, 0.0822, 0.5195], ["In", 0.0679, 0.6246, 0.4123], ["O", 0.2048, 0.191, 0.8809], ["O", 0.4031, 0.6772, 0.3363], ["In", 0.4291, 0.7831, 0.4177], ["O", 0.9458, 0.0001, 0.4774], ["In", 0.0869, 0.8961, 0.6329], ["O", 0.3886, 0.4078, 0.3275], ["O", 0.5728, 0.296, 0.2926], ["O", 0.8563, 0.992, 0.34], ["O", 0.9764, 0.1198, 0.8137], ["O", 0.6149, 0.8149, 0.4623], ["O", 0.6461, 0.5876, 0.6366], ["In", 0.7696, 0.0713, 0.6785], ["O", 0.3664, 0.5044, 0.2308], ["O", 0.1142, 0.7675, 0.4759], ["In", 0.0604, 0.977, 0.3239], ["O", 0.7189, 0.8528, 0.5724], ["O", 0.4715, 0.6187, 0.5569], ["In", 0.8808, 0.0398, 0.5517], ["O", 0.6336, 0.5046, 0.3886], ["O", 0.5432, 0.3029, 0.9139], ["In", 0.0233, 0.3516, 0.5986], ["In", 0.1646, 0.3889, 0.7032], ["O", 0.2514, 0.7847, 0.3753], ["O", 0.8731, 0.4314, 0.5905], ["O", 0.0737, 0.1287, 0.2794], ["O", 0.8945, 0.6362, 0.4209], ["In", 0.7804, 0.0982, 0.8264], ["O", 0.7255, 0.3856, 0.7017], ["O", 0.3352, 0.2069, 0.2207], ["O", 0.4885, 0.6706, 0.7711], ["In", 0.1621, 0.1493, 0.4575], ["In", 0.7079, 0.3427, 0.8721], ["O", 0.1993, 0.2438, 0.7496], ["O", 0.8179, 0.9217, 0.7038], ["In", 0.2278, 0.1911, 0.5857], ["O", 0.8771, 0.5392, 0.8657], ["In", 0.0082, 0.631, 0.2685], ["O", 0.4059, 0.8781, 0.5813], ["O", 0.4464, 0.3947, 0.6994], ["O", 0.3679, 0.2073, 0.4246], ["In", 0.4498, 0.2896, 0.5076], ["O", 0.2721, 0.8218, 0.6815], ["In", 0.4889, 0.3138, 0.3624], ["O", 0.0047, 0.2471, 0.5278], ["In", 0.3396, 0.6174, 0.8276], ["In", 0.8121, 0.6541, 0.3498], ["In", 0.5482, 0.8458, 0.5381], ["In", 0.7875, 0.9637, 0.4188], ["In", 0.3935, 0.9553, 0.8381], ["O", 0.5688, 0.1879, 0.6071], ["O", 0.4768, 0.1508, 0.7085], ["In", 0.2882, 0.8936, 0.5197], ["In", 0.5296, 0.505, 0.7691], ["O", 0.2785, 0.0754, 0.6397], ["In", 0.978, 0.2049, 0.3312], ["In", 0.956, 0.8189, 0.4634], ["O", 0.6139, 0.5052, 0.4961], ["In", 0.2928, 0.9901, 0.3987], ["O", 0.3525, 0.6156, 0.6674], ["O", 0.5886, 0.3634, 0.8049], ["O", 0.4214, 0.9801, 0.4512], ["In", 0.7389, 0.4451, 0.4492], ["O", 0.2799, 0.0425, 0.3223], ["O", 0.5895, 0.1175, 0.8353], ["O", 0.099, 0.9669, 0.4058], ["O", 0.1044, 0.9562, 0.7203], ["In", 0.4191, 0.1155, 0.2599], ["O", 0.3184, 0.0907, 0.8061], ["In", 0.5655, 0.3379, 0.6517], ["In", 0.2997, 0.146, 0.7253], ["O", 0.1614, 0.4639, 0.7754], ["O", 0.4285, 0.7978, 0.8771], ["In", 0.2519, 0.3022, 0.2632], ["In", 0.8847, 0.6874, 0.8191], ["In", 0.0002, 0.0686, 0.7374], ["In", 0.0149, 0.4902, 0.8249], ["O", 0.9804, 0.2085, 0.6908], ["In", 0.6016, 0.6312, 0.4396], ["O", 0.1946, 0.7219, 0.2414], ["O", 0.0799, 0.4989, 0.6611], ["O", 0.9305, 0.5262, 0.3394], ["O", 0.0954, 0.8194, 0.8202], ["O", 0.8745, 0.7024, 0.5317], ["O", 0.4871, 0.9776, 0.274], ["In", 0.6308, 0.1201, 0.4397], ["O", 0.8569, 0.3, 0.8476], ["In", 0.1225, 0.9939, 0.8558], ["O", 0.6784, 0.5899, 0.2813], ["O", 0.5618, 0.94, 0.6739], ["In", 0.6699, 0.989, 0.3058], ["O", 0.1353, 0.7752, 0.5831], ["O", 0.6217, 0.267, 0.4951], ["O", 0.4445, 0.344, 0.5889], ["In", 0.9156, 0.5179, 0.6801], ["O", 0.032, 0.0255, 0.5952], ["In", 0.4085, 0.2721, 0.856], ["In", 0.5056, 0.6074, 0.2903], ["O", 0.1481, 0.5032, 0.4289], ["O", 0.6328, 0.8134, 0.2633], ["O", 0.9405, 0.7115, 0.6657], ["O", 0.807, 0.1907, 0.2918], ["In", 0.2553, 0.4549, 0.3723], ["O", 0.8331, 0.1716, 0.413], ["In", 0.6342, 0.2321, 0.7607], ["O", 0.3998, 0.5644, 0.4305], ["O", 0.2747, 0.323, 0.5075], ["O", 0.8352, 0.4602, 0.2422], ["O", 0.1674, 0.4881, 0.8724], ["O", 0.2752, 0.962, 0.9006], ["In", 0.4245, 0.5028, 0.6283], ["O", 0.9151, 0.4511, 0.4775], ["O", 0.7872, 0.7791, 0.4054], ["O", 0.7368, 0.6495, 0.7647], ["In", 0.9887, 0.3169, 0.4566], ["O", 0.6858, 0.0589, 0.5115], ["O", 0.3561, 0.742, 0.4935], ["H", 0.7189, 0.8217, 0.2545], ["H", 0.648, 0.4948, 0.274], ["H", 0.8414, 0.4137, 0.2118], ["H", 0.4095, 0.5065, 0.1982], ["H", 0.8429, 0.8824, 0.8694], ["H", 0.391, 0.7788, 0.9117], ["H", 0.3324, 0.0338, 0.9243], ["H", 0.6308, 0.8815, 0.8773]]}, "structure_after_r2scan": {"lattice_angstrom": [[11.424, 0.0, 0.0], [-5.712, 9.894, 0.0], [0.0, 0.0, 25.717]], "sites_fractional": [["W", 0.1399, 0.6607, 0.0657], ["Se", 0.8051, 0.3288, 0.9996], ["Se", 0.8069, 0.3276, 0.128], ["W", 0.3047, 0.9934, 0.0666], ["Se", 0.9737, 0.6629, 0.0005], ["Se", 0.9732, 0.6618, 0.1304], ["W", 0.1395, 0.1617, 0.0648], ["Se", 0.8076, 0.8288, 0.0], ["Se", 0.8067, 0.8299, 0.1303], ["W", 0.3047, 0.4947, 0.0641], ["Se", 0.9735, 0.1614, 0.9991], ["Se", 0.9733, 0.1629, 0.1295], ["W", 0.4743, 0.8307, 0.0649], ["Se", 0.14, 0.4965, 0.999], ["Se", 0.1394, 0.4937, 0.1301], ["W", 0.4737, 0.3293, 0.0656], ["Se", 0.1391, 0.9945, 0.0009], ["Se", 0.1392, 0.9964, 0.1311], ["W", 0.6421, 0.6621, 0.0651], ["Se", 0.3074, 0.3283, 0.9996], ["Se", 0.3053, 0.3285, 0.1289], ["W", 0.8061, 0.9957, 0.0646], ["Se", 0.4745, 0.6625, 0.0001], ["Se", 0.4744, 0.6635, 0.1279], ["W", 0.6387, 0.1596, 0.0647], ["Se", 0.3055, 0.8276, 0.0012], ["Se", 0.3071, 0.8274, 0.1308], ["W", 0.8054, 0.4964, 0.065], ["Se", 0.4704, 0.1601, 0.0018], ["Se", 0.4741, 0.1615, 0.1305], ["W", 0.9735, 0.8293, 0.0658], ["Se", 0.639, 0.4952, 0.0001], ["Se", 0.6399, 0.4955, 0.1309], ["W", 0.9748, 0.3293, 0.0638], ["Se", 0.6398, 0.9952, 0.9991], ["Se", 0.6405, 0.9957, 0.1302], ["In", 0.7299, 0.2321, 0.5593], ["O", 0.9782, 0.7828, 0.3019], ["In", 0.2497, 0.6838, 0.6198], ["O", 0.1128, 0.2541, 0.4038], ["O", 0.9956, 0.6031, 0.7571], ["In", 0.7796, 0.7284, 0.6909], ["O", 0.7389, 0.9411, 0.8762], ["O", 0.6664, 0.2837, 0.3901], ["O", 0.599, 0.956, 0.3826], ["O", 0.3877, 0.4389, 0.8308], ["O", 0.6925, 0.0744, 0.7518], ["In", 0.3039, 0.5301, 0.5056], ["O", 0.1602, 0.5408, 0.5557], ["In", 0.4401, 0.0116, 0.6452], ["O", 0.1413, 0.3923, 0.3059], ["O", 0.9213, 0.8568, 0.8629], ["O", 0.2091, 0.3461, 0.626], ["In", 0.457, 0.7875, 0.7197], ["In", 0.1621, 0.3083, 0.8299], ["In", 0.3351, 0.7884, 0.2991], ["In", 0.69, 0.6543, 0.5601], ["O", 0.3404, 0.8015, 0.7828], ["In", 0.1655, 0.8018, 0.7482], ["O", 0.8381, 0.1612, 0.6064], ["In", 0.7694, 0.338, 0.3155], ["In", 0.996, 0.6027, 0.5393], ["O", 0.2719, 0.0816, 0.5202], ["In", 0.0731, 0.6264, 0.4115], ["O", 0.2089, 0.1878, 0.8802], ["O", 0.4106, 0.6783, 0.3384], ["In", 0.4336, 0.7832, 0.4183], ["O", 0.9506, 0.0007, 0.478], ["In", 0.0915, 0.8962, 0.6344], ["O", 0.3925, 0.4081, 0.327], ["O", 0.5769, 0.2962, 0.2922], ["O", 0.8625, 0.9946, 0.3411], ["O", 0.9749, 0.1289, 0.8147], ["O", 0.619, 0.8137, 0.4632], ["O", 0.6488, 0.5836, 0.6373], ["In", 0.7706, 0.0663, 0.6791], ["O", 0.3668, 0.5104, 0.234], ["O", 0.1184, 0.7678, 0.476], ["In", 0.0664, 0.9816, 0.3247], ["O", 0.7251, 0.8516, 0.5726], ["O", 0.4763, 0.6181, 0.558], ["In", 0.885, 0.0405, 0.5523], ["O", 0.6375, 0.5039, 0.388], ["O", 0.5526, 0.3133, 0.9134], ["In", 0.0285, 0.3552, 0.5978], ["In", 0.165, 0.3863, 0.7035], ["O", 0.257, 0.787, 0.375], ["O", 0.8778, 0.4319, 0.5899], ["O", 0.0792, 0.1319, 0.2794], ["O", 0.8988, 0.6365, 0.4213], ["In", 0.7761, 0.0941, 0.8258], ["O", 0.7357, 0.3767, 0.7002], ["O", 0.3381, 0.2068, 0.2203], ["O", 0.4981, 0.6715, 0.7705], ["In", 0.1673, 0.1503, 0.4581], ["In", 0.7121, 0.3489, 0.8693], ["O", 0.201, 0.2407, 0.7501], ["O", 0.8268, 0.9217, 0.703], ["In", 0.2327, 0.1905, 0.5866], ["O", 0.8879, 0.5392, 0.8658], ["In", 0.013, 0.6328, 0.2683], ["O", 0.4087, 0.8793, 0.5804], ["O", 0.4493, 0.3917, 0.7002], ["O", 0.3742, 0.2103, 0.4264], ["In", 0.4552, 0.2901, 0.5082], ["O", 0.2797, 0.8253, 0.6815], ["In", 0.49, 0.3109, 0.3619], ["O", 0.0089, 0.2477, 0.5278], ["In", 0.3438, 0.6157, 0.8262], ["In", 0.8178, 0.6559, 0.35], ["In", 0.5524, 0.8445, 0.5396], ["In", 0.7917, 0.9643, 0.4197], ["In", 0.4037, 0.9538, 0.8404], ["O", 0.5729, 0.1883, 0.6068], ["O", 0.4851, 0.1509, 0.7095], ["In", 0.2914, 0.894, 0.5199], ["In", 0.5347, 0.5041, 0.7698], ["O", 0.2827, 0.0755, 0.6411], ["In", 0.983, 0.2069, 0.3311], ["In", 0.9599, 0.8195, 0.4636], ["O", 0.6186, 0.5047, 0.4965], ["In", 0.2984, 0.9917, 0.3989], ["O", 0.3608, 0.6185, 0.6675], ["O", 0.589, 0.36, 0.8033], ["O", 0.4258, 0.9806, 0.4518], ["In", 0.743, 0.4442, 0.449], ["O", 0.2911, 0.06, 0.325], ["O", 0.5958, 0.1196, 0.8424], ["O", 0.1043, 0.9674, 0.4066], ["O", 0.1088, 0.9545, 0.7225], ["In", 0.4227, 0.1158, 0.2596], ["O", 0.3243, 0.0876, 0.8068], ["In", 0.5705, 0.3362, 0.6534], ["In", 0.3067, 0.1459, 0.7267], ["O", 0.1733, 0.4722, 0.7738], ["O", 0.4304, 0.79, 0.8776], ["In", 0.2568, 0.3055, 0.2617], ["In", 0.8956, 0.6876, 0.8181], ["In", 0.0022, 0.0673, 0.7406], ["In", 0.0198, 0.4909, 0.8201], ["O", 0.9722, 0.2108, 0.6996], ["In", 0.6063, 0.6304, 0.4396], ["O", 0.1999, 0.7278, 0.2416], ["O", 0.086, 0.5006, 0.6608], ["O", 0.9363, 0.5277, 0.3395], ["O", 0.1081, 0.8135, 0.8233], ["O", 0.878, 0.7016, 0.5314], ["O", 0.4899, 0.9788, 0.2764], ["In", 0.6352, 0.1204, 0.4406], ["O", 0.837, 0.3061, 0.8188], ["In", 0.1347, 0.9896, 0.8581], ["O", 0.6875, 0.5945, 0.281], ["O", 0.5672, 0.9288, 0.6644], ["In", 0.6743, 0.9909, 0.3067], ["O", 0.1386, 0.7743, 0.584], ["O", 0.6272, 0.2667, 0.4958], ["O", 0.4486, 0.3432, 0.5898], ["In", 0.9221, 0.5217, 0.679], ["O", 0.0364, 0.0261, 0.5961], ["In", 0.4128, 0.2708, 0.8564], ["In", 0.513, 0.608, 0.2912], ["O", 0.1534, 0.5055, 0.4286], ["O", 0.6338, 0.8145, 0.2644], ["O", 0.9395, 0.7102, 0.6627], ["O", 0.8114, 0.1919, 0.2925], ["In", 0.2609, 0.4554, 0.3726], ["O", 0.8369, 0.172, 0.4144], ["In", 0.6489, 0.2313, 0.7619], ["O", 0.4039, 0.5607, 0.4316], ["O", 0.2788, 0.3229, 0.509], ["O", 0.8394, 0.4637, 0.2427], ["O", 0.1629, 0.4806, 0.8706], ["O", 0.2862, 0.9645, 0.9024], ["In", 0.4275, 0.5008, 0.6294], ["O", 0.92, 0.4517, 0.4776], ["O", 0.7911, 0.7799, 0.4054], ["O", 0.7436, 0.6458, 0.7646], ["In", 0.9946, 0.3188, 0.4565], ["O", 0.6909, 0.0576, 0.513], ["O", 0.3602, 0.7412, 0.4938], ["H", 0.7163, 0.8252, 0.2494], ["H", 0.6594, 0.501, 0.2716], ["H", 0.841, 0.4171, 0.2115], ["H", 0.395, 0.5325, 0.1982], ["H", 0.8535, 0.8865, 0.8674], ["H", 0.3939, 0.7683, 0.9124], ["H", 0.3439, 0.0376, 0.9257], ["H", 0.6427, 0.8798, 0.8804]]}, "definitions": "The barrier for holes is the channel's valence edge less the insulator's, and that for electrons is the insulator's conduction edge less the channel's. By our own rule, the glass's valence edge passes over one filled level for every 20 anions, which in oxides usually puts it 0.2 to 0.7 eV under the highest, and with nitrogen can put it further. Its conduction edge passes over up to as many empty levels that are spread over fewer than ten atoms.", "run_times": ["r²SCAN and HSE06 on the channel in our DFT code, 2 runs (3 to 12 atoms): 24 to 45 s each on 16 vCPUs (AMD EPYC, Intel Xeon).", "melt, quench and vibrations of the glass with PET-MAD, 6 runs (115 atoms): 1,498 to 3,510 s each on 4 vCPUs (AMD EPYC, Intel Xeon).", "r²SCAN relaxation of the glass in our DFT code, 6 runs (115 atoms): 99 to 531 s each on 16 vCPUs (AMD EPYC, Intel Xeon).", "levels of the glass in our DFT code, once with HSE06 and twice with dielectric-dependent PBE0, 6 runs (115 atoms): 359 to 813 s each on 16 vCPUs (AMD EPYC, Intel Xeon).", "melt and quench of the film with PET-MAD, 16 runs (152 atoms): 2,346 to 2,869 s each on 4 vCPUs (AMD EPYC).", "relaxation of the sheet on the film with PET-MAD and D3, 16 runs (188 atoms): 472 to 1,259 s each on 4 vCPUs (AMD EPYC).", "r²SCAN+rVV10 relaxation of the stack in our DFT code, 16 runs (188 atoms): 84 to 374 s each on 16 vCPUs (AMD EPYC, Intel Xeon)."]}